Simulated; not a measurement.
{"formula": "C8H24Br2N4", "space_group": "P2_1/c", "property": "spin–orbit splittings at the band edges", "method": {"name": "r²SCAN with spin–orbit coupling", "program": "dft", "known_error": "In our tests on 11 semiconductors with no atom heavier than tellurium, r²SCAN's split-off energies were typically 5% under the measured ones (in Carrier and Wei, arXiv:cond-mat/0403409), while its gaps are usually too narrow, and its spin splittings have had only one test against measurement (Sakano et al., arXiv:1205.3005)."}, "notes": ["The bands, and so the gap, were made self-consistent with spin–orbit coupling, with no atom moved.", "The crystal has an inversion, which with time reversal keeps every level twofold, so no band's spins are split.", "Coordinates of k are in the reciprocal axes of the conventional cell.", "The remaining notes are on the crystal's structure and ground state.", "In a crystal of molecules, the gap in r²SCAN+rVV10 was typically 35 to 45% narrower than by G₀W₀ in our tests."], "values": {"r²SCAN_gap_without_the_coupling_eV": 5.36, "r²SCAN_gap_with_the_coupling_eV": 5.33, "valence_top_at": "near k = (0.5, 0.17, 0)", "conduction_bottom_at": "zone-boundary point k = (0.5, 0, 0)", "valence_spin_splitting_meV": 0, "valence_spin_splitting_coefficient_α_eV_Å": 0, "conduction_spin_splitting_meV": 0, "conduction_spin_splitting_coefficient_α_eV_Å": 0}, "structure": {"cell": {"a": 5.791, "b": 12.478, "c": 9.294, "beta": 100.34}, "sites": [["C", "4e", 0.0289, 0.2157, 0.1396], ["C", "4e", 0.0796, 0.524, 0.0657], ["C", "4e", 0.096, 0.6319, 0.2838], ["C", "4e", 0.2208, 0.1695, 0.0667], ["H", "4e", 0.0998, 0.2217, 0.7177], ["H", "4e", 0.101, 0.7545, 0.4442], ["H", "4e", 0.146, 0.1177, 0.9755], ["H", "4e", 0.173, 0.0364, 0.3119], ["H", "4e", 0.1681, 0.5682, 0.3606], ["H", "4e", 0.1797, 0.0391, 0.6319], ["H", "4e", 0.2088, 0.5767, 0.0283], ["H", "4e", 0.2435, 0.6711, 0.2465], ["H", "4e", 0.2324, 0.1863, 0.4445], ["H", "4e", 0.3485, 0.1221, 0.1411], ["H", "4e", 0.4501, 0.2002, 0.5929], ["H", "4e", 0.4593, 0.2246, 0.9423], ["N", "4e", 0.0564, 0.0879, 0.3465], ["N", "4e", 0.35, 0.2425, 0.5076], ["Br", "4e", 0.367, 0.6114, 0.7012]], "relaxed_in": "r²SCAN+rVV10", "starting_structure": "a measured one from the Crystallography Open Database"}, "ground_state": {"method": "r²SCAN+rVV10", "program": "dft", "energy_above_hull_meV_per_atom": 84, "magnetic_order": "none"}, "notes_on_the_results": {"notes": ["Without the coupling, neither edge is a threefold level that lies clear of the other bands, so no split-off energy is given.", "The remaining notes are on the crystal's structure and ground state.", "Its volume ends 5% smaller than in the measured structure from which it began. The calculation leaves out thermal and zero-point expansion."]}, "run_times": {"this_property": ["r²SCAN single point, 2 runs (76 atoms): 5 s (20 k-points) and 9 s (60 k-points) on 16 vCPUs (AMD EPYC).", "r²SCAN single point with band energies, 3 runs (76 atoms, 20 k-points): from 13 s (bands at 64 k-points) to 44 s (bands at 47 k-points) on 16 vCPUs, summing to 77 s.", "r²SCAN+SOC single point with band energies (76 atoms, 20 k-points, with a search for the band edges over many further k-points): 19 s on 16 vCPUs (AMD EPYC).", "Together these used 29 vCPU-minutes."]}}